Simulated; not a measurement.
{"series": "the step X• + H₂ → X–H + H (X is the site's own atom), at the dangling bonds in a stack of HfO₂ on Ge(001)", "what_changes": "the site", "about": "These values are gathered from the members' own records, and the series may have further members that aren't given here. A pair of members is compared in the methods that have both. The methods disagree on it if two put it in opposite orders, each by more than any stated margin, and it's otherwise too close to tell if one is within that margin. Signs are counted likewise. A percentage is null where the mean size is within the margin. Agreement between methods doesn't show that they're right.", "quantities": [{"quantity": "the barrier from the start, in eV", "methods_and_checks": ["Plane-wave PAW DFT, with waves that fade out about a cutoff of 510 eV and end at 561, the one k-point (¼, ¼, ¼) and 0.01 eV of Gaussian smearing. A learned potential proposed each route, and r²SCAN and HSE06 each relaxed its ends and its elastic band, unless a member's note says otherwise. The other hybrids are single points on HSE06's path, and the other functionals on r²SCAN's. Each member has its own lowest route, so the partner atoms can differ, as well as what the series changes. A route has a start and an end. Each is this route's own local minimum, with the reactants or the products side by side, and their lowest form can lie well under it. A site alone was relaxed once from the clean stack's structure, with no search for lower forms. Against 10 measured activation energies of H₂'s reaction with dangling bonds and of the H's loss, with zero-point terms, HSE06 was 0.35 eV off on average (16% of their size). That missed our marks, but beat predicting no change between like cases. The others' mean misses were: HISS 0.36 eV (17%), r²SCAN 0.39 eV (18%). At the Si and Ge of a channel, its barriers counted from H₂ in the gas were on average 0.33 eV too low (21%), and its energies to free an H atom 0.48 eV too high (18%). Some of the measured barriers count from H₂ dissolved in the oxide, which could move that first error by 0.1 eV (6%) either way. Those are all in Si, SiGe, SiC or SiO₂, and no other material's, passivant's or step's energy was checked."], "members": [{"member": "a dangling bond on Ge, backed by three Ge, at H107, 0.7 Å into the Ge from interface 2, the lower (001) face of Ge under HfO₂", "note": "In HSE06 and r²SCAN the H that is given off ends bonded to Ge13, and not as a free atom. In HSE06 and r²SCAN the program warned that an end may lie above its minimum, which would make the barrier from it too low. In HSE06 an atom over 5 Å away moves by over 0.4 Å between the ends, so the energies may include a change in the stack itself. In HSE06 the path passes a well of at least 0.47 eV, so it is more than one step, and only one of its tops was climbed. In HSE06 the path dips at least 0.47 eV under its start on that side of the top, so the barrier from that dip is higher. In r²SCAN the path passes a well of at least 0.71 eV, so it is more than one step, and only one of its tops was climbed. In r²SCAN the path dips at least 0.49 eV under its end on that side of the top, so the barrier from that dip is higher. The two paths differ in whether O93–Hf137, Hf119–O125, Hf119–O190, Hf128–O196, O150–Hf202, O151–Hf177, Hf153–O198, O176–Hf199, Hf199–H217, O125–Hf202 and Hf131–O198 change, so some of the functionals' spread may come from that.", "HSE06": 0.8, "HISS": 0.82, "LC-ωPBE": 0.74, "r²SCAN": 0.88, "r²SCAN+rVV10": 0.87, "RPBE": 0.88}, {"member": "a dangling bond on Ge, backed by three Ge, at H94, 0.6 Å into the Ge from interface 1, the upper (001) face of Ge under HfO₂", "note": "In HSE06 and r²SCAN the H that is given off ends bonded to Ge82, and not as a free atom. The two paths differ in whether O125–Hf166, O150–Hf197, O150–Hf202, O111–Hf160 and O125–Hf202 change, so some of the functionals' spread may come from that.", "HSE06": 1.31, "HISS": 1.59, "LC-ωPBE": 1.97}, {"member": "a dangling bond on Ge, backed by two Ge and one O, at H105, 0.4 Å into the Ge from interface 2, the lower (001) face of Ge under HfO₂", "note": "In HSE06 and r²SCAN the H that is given off ends bonded to O168, and not as a free atom. In HSE06 and r²SCAN the start lies under 0.03 eV below the top, and so is hardly a minimum. In r²SCAN the path from the start has to climb at least 0.63 eV out of a well past the top, which is more than its barrier. So no rate is given that way. In r²SCAN the path passes a well of at least 0.63 eV, so it is more than one step, and only one of its tops was climbed.", "HSE06": 0.02, "HISS": 0.02, "LC-ωPBE": 0.01, "r²SCAN": 0.02, "r²SCAN+rVV10": 0.02, "RPBE": 0.02}], "agreement": {"margin": 0.05, "all methods": {"on_each_member's_sign": {"agree": 2, "disagree": 0, "too_close_to_tell": 1}, "on_each_pair's_order": {"agree": 3, "disagree": 0}}, "HISS against HSE06": {"on_each_member's_sign": {"agree": 2, "disagree": 0, "too_close_to_tell": 1}, "on_each_pair's_order": {"agree": 3, "disagree": 0}, "mean_difference": 0.1, "mean_absolute_difference_as_percent_of_the_mean_size": 14.1, "mean_absolute_difference_in_changes_between_members_as_percent_of_their_mean_size": 21.7}, "LC-ωPBE against HSE06": {"on_each_member's_sign": {"agree": 2, "disagree": 0, "too_close_to_tell": 1}, "on_each_pair's_order": {"agree": 3, "disagree": 0}, "mean_difference": 0.197, "mean_absolute_difference_as_percent_of_the_mean_size": 34.3, "mean_absolute_difference_in_changes_between_members_as_percent_of_their_mean_size": 55.8}, "r²SCAN against HSE06": {"on_each_member's_sign": {"agree": 1, "disagree": 0, "too_close_to_tell": 1}, "on_each_pair's_order": {"agree": 1, "disagree": 0}, "mean_difference": 0.04, "mean_absolute_difference_as_percent_of_the_mean_size": 9.8, "mean_absolute_difference_in_changes_between_members_as_percent_of_their_mean_size": 10.3}, "r²SCAN+rVV10 against HSE06": {"on_each_member's_sign": {"agree": 1, "disagree": 0, "too_close_to_tell": 1}, "on_each_pair's_order": {"agree": 1, "disagree": 0}, "mean_difference": 0.035, "mean_absolute_difference_as_percent_of_the_mean_size": 8.5, "mean_absolute_difference_in_changes_between_members_as_percent_of_their_mean_size": 9.0}, "RPBE against HSE06": {"on_each_member's_sign": {"agree": 1, "disagree": 0, "too_close_to_tell": 1}, "on_each_pair's_order": {"agree": 1, "disagree": 0}, "mean_difference": 0.04, "mean_absolute_difference_as_percent_of_the_mean_size": 9.8, "mean_absolute_difference_in_changes_between_members_as_percent_of_their_mean_size": 10.3}}}, {"quantity": "the top's height over the separated reactants, with the site neutral, any molecule in the gas and any carrier at the band edge of Ge, in eV", "methods_and_checks": ["Plane-wave PAW DFT, with waves that fade out about a cutoff of 510 eV and end at 561, the one k-point (¼, ¼, ¼) and 0.01 eV of Gaussian smearing. A learned potential proposed each route, and r²SCAN and HSE06 each relaxed its ends and its elastic band, unless a member's note says otherwise. The other hybrids are single points on HSE06's path, and the other functionals on r²SCAN's. Each member has its own lowest route, so the partner atoms can differ, as well as what the series changes. A route has a start and an end. Each is this route's own local minimum, with the reactants or the products side by side, and their lowest form can lie well under it. A site alone was relaxed once from the clean stack's structure, with no search for lower forms. Against 10 measured activation energies of H₂'s reaction with dangling bonds and of the H's loss, with zero-point terms, HSE06 was 0.35 eV off on average (16% of their size). That missed our marks, but beat predicting no change between like cases. The others' mean misses were: HISS 0.36 eV (17%), r²SCAN 0.39 eV (18%). At the Si and Ge of a channel, its barriers counted from H₂ in the gas were on average 0.33 eV too low (21%), and its energies to free an H atom 0.48 eV too high (18%). Some of the measured barriers count from H₂ dissolved in the oxide, which could move that first error by 0.1 eV (6%) either way. Those are all in Si, SiGe, SiC or SiO₂, and no other material's, passivant's or step's energy was checked."], "members": [{"member": "a dangling bond on Ge, backed by three Ge, at H107, 0.7 Å into the Ge from interface 2, the lower (001) face of Ge under HfO₂", "note": "In HSE06 and r²SCAN the H that is given off ends bonded to Ge13, and not as a free atom. In HSE06 and r²SCAN the program warned that an end may lie above its minimum, which would make the barrier from it too low. In HSE06 an atom over 5 Å away moves by over 0.4 Å between the ends, so the energies may include a change in the stack itself. In HSE06 the path passes a well of at least 0.47 eV, so it is more than one step, and only one of its tops was climbed. In HSE06 the path dips at least 0.47 eV under its start on that side of the top, so the barrier from that dip is higher. In r²SCAN the path passes a well of at least 0.71 eV, so it is more than one step, and only one of its tops was climbed. In r²SCAN the path dips at least 0.49 eV under its end on that side of the top, so the barrier from that dip is higher. The two paths differ in whether O93–Hf137, Hf119–O125, Hf119–O190, Hf128–O196, O150–Hf202, O151–Hf177, Hf153–O198, O176–Hf199, Hf199–H217, O125–Hf202 and Hf131–O198 change, so some of the functionals' spread may come from that.", "HSE06": 1.27, "HISS": 1.21, "LC-ωPBE": 1.13, "r²SCAN": 1.32, "r²SCAN+rVV10": 1.22, "RPBE": 1.76}, {"member": "a dangling bond on Ge, backed by two Ge and one O, at H105, 0.4 Å into the Ge from interface 2, the lower (001) face of Ge under HfO₂", "note": "In HSE06 and r²SCAN the H that is given off ends bonded to O168, and not as a free atom. In HSE06 and r²SCAN the start lies under 0.03 eV below the top, and so is hardly a minimum. In r²SCAN the path from the start has to climb at least 0.63 eV out of a well past the top, which is more than its barrier. So no rate is given that way. In r²SCAN the path passes a well of at least 0.63 eV, so it is more than one step, and only one of its tops was climbed.", "HSE06": 0.89, "HISS": 0.83, "LC-ωPBE": 0.85, "r²SCAN": 0.81, "r²SCAN+rVV10": 0.69, "RPBE": 1.23}], "agreement": {"margin": 0.05, "all methods": {"on_each_member's_sign": {"agree": 2, "disagree": 0}, "on_each_pair's_order": {"agree": 1, "disagree": 0}}, "HISS against HSE06": {"on_each_member's_sign": {"agree": 2, "disagree": 0}, "on_each_pair's_order": {"agree": 1, "disagree": 0}, "mean_difference": -0.06, "mean_absolute_difference_as_percent_of_the_mean_size": 5.6, "mean_absolute_difference_in_changes_between_members_as_percent_of_their_mean_size": 0.0}, "LC-ωPBE against HSE06": {"on_each_member's_sign": {"agree": 2, "disagree": 0}, "on_each_pair's_order": {"agree": 1, "disagree": 0}, "mean_difference": -0.09, "mean_absolute_difference_as_percent_of_the_mean_size": 8.3, "mean_absolute_difference_in_changes_between_members_as_percent_of_their_mean_size": 26.3}, "r²SCAN against HSE06": {"on_each_member's_sign": {"agree": 2, "disagree": 0}, "on_each_pair's_order": {"agree": 1, "disagree": 0}, "mean_difference": -0.015, "mean_absolute_difference_as_percent_of_the_mean_size": 6.0, "mean_absolute_difference_in_changes_between_members_as_percent_of_their_mean_size": 34.2}, "r²SCAN+rVV10 against HSE06": {"on_each_member's_sign": {"agree": 2, "disagree": 0}, "on_each_pair's_order": {"agree": 1, "disagree": 0}, "mean_difference": -0.125, "mean_absolute_difference_as_percent_of_the_mean_size": 11.6, "mean_absolute_difference_in_changes_between_members_as_percent_of_their_mean_size": 39.5}, "RPBE against HSE06": {"on_each_member's_sign": {"agree": 2, "disagree": 0}, "on_each_pair's_order": {"agree": 1, "disagree": 0}, "mean_difference": 0.415, "mean_absolute_difference_as_percent_of_the_mean_size": 38.4, "mean_absolute_difference_in_changes_between_members_as_percent_of_their_mean_size": 39.5}}}, {"quantity": "the reaction energy between the separated reactants and products, in eV", "methods_and_checks": ["Plane-wave PAW DFT, with waves that fade out about a cutoff of 510 eV and end at 561, the one k-point (¼, ¼, ¼) and 0.01 eV of Gaussian smearing. A learned potential proposed each route, and r²SCAN and HSE06 each relaxed its ends and its elastic band, unless a member's note says otherwise. The other hybrids are single points on HSE06's path, and the other functionals on r²SCAN's. Each member has its own lowest route, so the partner atoms can differ, as well as what the series changes. A route has a start and an end. Each is this route's own local minimum, with the reactants or the products side by side, and their lowest form can lie well under it. A site alone was relaxed once from the clean stack's structure, with no search for lower forms. Against 10 measured activation energies of H₂'s reaction with dangling bonds and of the H's loss, with zero-point terms, HSE06 was 0.35 eV off on average (16% of their size). That missed our marks, but beat predicting no change between like cases. The others' mean misses were: HISS 0.36 eV (17%), r²SCAN 0.39 eV (18%). At the Si and Ge of a channel, its barriers counted from H₂ in the gas were on average 0.33 eV too low (21%), and its energies to free an H atom 0.48 eV too high (18%). Some of the measured barriers count from H₂ dissolved in the oxide, which could move that first error by 0.1 eV (6%) either way. Those are all in Si, SiGe, SiC or SiO₂, and no other material's, passivant's or step's energy was checked."], "members": [{"member": "a dangling bond on Ge, backed by three Ge, at H107, 0.7 Å into the Ge from interface 2, the lower (001) face of Ge under HfO₂", "note": "In HSE06 and r²SCAN the H that is given off ends bonded to Ge13, and not as a free atom. In HSE06 and r²SCAN the program warned that an end may lie above its minimum, which would make the barrier from it too low. In HSE06 an atom over 5 Å away moves by over 0.4 Å between the ends, so the energies may include a change in the stack itself. In HSE06 the path passes a well of at least 0.47 eV, so it is more than one step, and only one of its tops was climbed. In HSE06 the path dips at least 0.47 eV under its start on that side of the top, so the barrier from that dip is higher. In r²SCAN the path passes a well of at least 0.71 eV, so it is more than one step, and only one of its tops was climbed. In r²SCAN the path dips at least 0.49 eV under its end on that side of the top, so the barrier from that dip is higher. The two paths differ in whether O93–Hf137, Hf119–O125, Hf119–O190, Hf128–O196, O150–Hf202, O151–Hf177, Hf153–O198, O176–Hf199, Hf199–H217, O125–Hf202 and Hf131–O198 change, so some of the functionals' spread may come from that.", "HSE06": 1.42, "HISS": 1.32, "LC-ωPBE": 1.19, "r²SCAN": 1.53, "r²SCAN+rVV10": 1.49, "RPBE": 1.73}, {"member": "a dangling bond on Ge, backed by two Ge and one O, at H105, 0.4 Å into the Ge from interface 2, the lower (001) face of Ge under HfO₂", "note": "In HSE06 and r²SCAN the H that is given off ends bonded to O168, and not as a free atom. In HSE06 and r²SCAN the start lies under 0.03 eV below the top, and so is hardly a minimum. In r²SCAN the path from the start has to climb at least 0.63 eV out of a well past the top, which is more than its barrier. So no rate is given that way. In r²SCAN the path passes a well of at least 0.63 eV, so it is more than one step, and only one of its tops was climbed.", "HSE06": 1.5, "HISS": 1.36, "LC-ωPBE": 1.22, "r²SCAN": 1.62, "r²SCAN+rVV10": 1.59, "RPBE": 1.91}], "agreement": {"margin": 0.05, "all methods": {"on_each_member's_sign": {"agree": 2, "disagree": 0}, "on_each_pair's_order": {"agree": 0, "disagree": 0, "too_close_to_tell": 1}}, "HISS against HSE06": {"on_each_member's_sign": {"agree": 2, "disagree": 0}, "on_each_pair's_order": {"agree": 0, "disagree": 0, "too_close_to_tell": 1}, "mean_difference": -0.12, "mean_absolute_difference_as_percent_of_the_mean_size": 8.2, "mean_absolute_difference_in_changes_between_members_as_percent_of_their_mean_size": 50.0}, "LC-ωPBE against HSE06": {"on_each_member's_sign": {"agree": 2, "disagree": 0}, "on_each_pair's_order": {"agree": 0, "disagree": 0, "too_close_to_tell": 1}, "mean_difference": -0.255, "mean_absolute_difference_as_percent_of_the_mean_size": 17.5, "mean_absolute_difference_in_changes_between_members_as_percent_of_their_mean_size": 62.5}, "r²SCAN against HSE06": {"on_each_member's_sign": {"agree": 2, "disagree": 0}, "on_each_pair's_order": {"agree": 1, "disagree": 0}, "mean_difference": 0.115, "mean_absolute_difference_as_percent_of_the_mean_size": 7.9, "mean_absolute_difference_in_changes_between_members_as_percent_of_their_mean_size": 12.5}, "r²SCAN+rVV10 against HSE06": {"on_each_member's_sign": {"agree": 2, "disagree": 0}, "on_each_pair's_order": {"agree": 1, "disagree": 0}, "mean_difference": 0.08, "mean_absolute_difference_as_percent_of_the_mean_size": 5.5, "mean_absolute_difference_in_changes_between_members_as_percent_of_their_mean_size": 25.0}, "RPBE against HSE06": {"on_each_member's_sign": {"agree": 2, "disagree": 0}, "on_each_pair's_order": {"agree": 1, "disagree": 0}, "mean_difference": 0.36, "mean_absolute_difference_as_percent_of_the_mean_size": 24.7, "mean_absolute_difference_in_changes_between_members_as_percent_of_their_mean_size": 125.0}}}]}